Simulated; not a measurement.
{"formula": "Ge2SiS4", "space_group": "P2_1/c", "property": "point defect", "of": {"defect": "interstitial Si"}, "method": {"name": "HSE06 supercell at one k-point, with the atoms held where r²SCAN+rVV10 left them after a search in PBEsol, and corrected for its size", "program": "VASP 6.6.1, with our DFT code for the band gap and the permittivities, and pydefect 0.10.1 for the correction"}, "notes": ["Charges from +4 to −2 were calculated, in a supercell of 56 atoms whose images lie 10.9 Å apart. There, at one mean-value k-point, away from Γ, VASP relaxed 26 defect structures with PBEsol, and then, with r²SCAN+rVV10, the best at each charge that the defect held. A relaxation stops, often at its first step in the second functional, once it is predicted to gain under 4 meV more in the first or 8 meV in the second, and that gain is counted. One that runs out of steps may have up to 50 meV left. The size correction (after Kumagai and Oba) uses a static permittivity of 11.1 to 12.5 by axis.", "Only its likeliest places were calculated, so a lower one may have been missed. Only the nearest neighbours are listed, so longer bonds may be left out.", "The remaining notes are on the crystal's structure and ground state.", "The gap in r²SCAN+rVV10 is typically 20 to 30% too narrow, by our tests."], "caution": "Some of these results are doubtful; see the notes after them.", "values": {"host_band_gap_eV": 3.04, "stable_charges": null, "transition_levels": [{"charges": "+4/+2", "above_valence_band_eV": null, "below_conduction_band_eV": null}, {"charges": "+2/0", "above_valence_band_eV": 1.57, "below_conduction_band_eV": 1.47}, {"charges": "0/-2", "above_valence_band_eV": 1.88, "below_conduction_band_eV": 1.16}]}, "structure": {"cell": {"a": 8.015, "b": 8.38, "c": 10.923, "beta": 117.37}, "sites": [["Ge", "4e", 0.0347, 0.1679, 0.2803], ["Ge", "4e", 0.4754, 0.747, 0.9026], ["Si", "4e", 0.1997, 0.7179, 0.5298], ["S", "4e", 0.0659, 0.1902, 0.6043], ["S", "4e", 0.1939, 0.6237, 0.7101], ["S", "4e", 0.2487, 0.5411, 0.4064], ["S", "4e", 0.4319, 0.6296, 0.0857]], "relaxed_in": "r²SCAN+rVV10", "starting_structure": "a guess, made by putting other elements into another crystal's structure, and relaxing or resizing it with learned potentials"}, "ground_state": {"method": "r²SCAN+rVV10", "program": "our DFT code", "energy_above_hull_meV_per_atom": 56, "magnetic_order": "none"}, "notes_on_the_results": {"notes": ["VASP then ran HSE06 on seven of the defect's structures and on the perfect cell, with the atoms held. Those are the states that were stable in r²SCAN or might become so, and the hybrid hasn't tested any other charge. The valence-band top is the perfect cell's highest level, moved by r²SCAN's step from its k-point to the true top, and the gap of 3.0 eV is HSE06's by our DFT code.", "The study in r²SCAN has these doubts. At a charge of +4, but for the move of the valence-band top to HSE06's, holes are bound hardly more deeply than in the perfect crystal, if at all, and may lie on the host. So that charge isn't counted. Whether a charge more positive than +2 is stable isn't known, since that turns on an energy that this method can't give. The hybrid ran only on its structures, so a level beside a charge of +4 isn't settled here either.", "As the Fermi level rises through the gap, the defect's charge seems to go from +4 to +2, then 0, then −2. (+4/+2) isn't settled, and came out 0.18 eV above the valence-band top and 2.87 eV below the conduction-band bottom. It takes more than one electron at once (negative U), and there the charge +3 lies 0.32 eV higher. (+2/0) lies 1.57 eV above the valence-band top and 1.47 eV below the conduction-band bottom. It takes more than one electron at once (negative U), and there the charge +1 lies 0.28 eV higher. (0/−2) lies 1.88 eV above the valence-band top and 1.16 eV below the conduction-band bottom. It takes more than one electron at once (negative U), and there the charge −1 lies 0.20 eV higher.", "Counting from the valence-band top, the study from r²SCAN+rVV10's energies, in the same gap, has (+4/+2) at 0.10 eV; (+2/0) at 1.49 eV; (0/−2) at 1.81 eV. Not all of that study's levels are settled.", "At a charge of +2, it has 3 S at 2.17 to 2.22 Å and 1 Ge at 2.53 Å, and one Ge atom has moved 1.8 Å away from it. At a charge of 0, it has 2 S at 2.19 to 2.27 Å and 2 Ge at 2.55 to 2.62 Å, and 2 Ge atoms have moved 1.0 to 1.1 Å off their sites. At a charge of +4, it has 3 S at 2.13 to 2.19 Å and 1 Ge at 2.46 Å. At a charge of −2, it has 1 S at 2.16 Å, 1 Si at 2.33 Å and 2 Ge at 2.50 to 2.54 Å, and one S atom has moved 1.6 Å away from it.", "At a charge of +4, +2 and −2 at least one starting structure didn't settle, or rearranged the whole cell, and is left out. That near the valence-band top, and at so high a charge, (+4/+2) may not lie in the gap at all, given the error of the correction for the cell's size.", "HSE06 often makes so wide a gap too narrow, by a few tenths of an eV or, in the widest, by over 2 eV, so levels may lie further from one edge or both than is given, and one just inside the true gap may be missed."], "on_the_method": {"known_error": "This sort of defect wasn't checked systematically, but donors' levels deeper than 0.1 eV were 0.3 eV from measured ones on average, and anion vacancies' 0.5 eV."}}, "run_times": {"this_property": ["Our DFT code, r²SCAN single point (28 atoms, 16 k-points): 12 s on 4 vCPUs (AMD EPYC).", "Our DFT code, r²SCAN single point (28 atoms, 60 k-points): 12 s on 16 vCPUs (AMD EPYC).", "Our DFT code, r²SCAN single point with band energies, 3 runs (28 atoms, 16 k-points): from 14 s (bands at 34 k-points) to 20 s (bands at 50 k-points) on 16 vCPUs (AMD EPYC), summing to 51 s.", "Our DFT code, HSE06 single point with band energies (28 atoms, 20 k-points, bands at 3 k-points): 3.9 min on 32 vCPUs (AMD EPYC).", "Our DFT code, r²SCAN single point with band energies (28 atoms, 30 k-points, bands at 4 k-points): 8 s on 16 vCPUs (AMD EPYC).", "Our DFT code, r²SCAN DFPT Γ-point phonons, permittivity and Born charges with their ground state (28 atoms, 24 k-points, further k-points of its own for the field's response): 1.9 min on 16 vCPUs (AMD EPYC).", "pydefect, finite-size charge corrections, 33 runs: 1 to 3 s each on 4 vCPUs, summing to 66 s.", "Its runs, timed or not, include those on the perfect crystal, and the semilocal search for the defect's structures."]}}